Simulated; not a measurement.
{"title": "Cl* + H* → HCl(g), at neighbouring atoms of two dimers in one row (Si–Cl and Si–H) on otherwise H-covered Si(001)-2×1, with one Ga atom in the nearest like top site that isn't bonded to the site", "sort": "recombinative desorption", "process": "epitaxy on Si from the vapour, or its doping, pretreatment or contamination", "equation": "Cl* + H* → HCl(g)", "surface": "H-covered Si(001)-2×1, with one Ga atom in the nearest like top site that isn't bonded to the site: rows of dimers, eight to a cell. Each dangling bond bears H, except on Ga and at the reacting site. The site is neighbouring atoms of two dimers in one row (Si and Si), of which the first bears Cl and the second H. In the equation, * marks a group on the surface.", "series": [{"series": "recombinative desorption, as a guest atom changes (reaction: Cl* + H* → HCl(g); crystal: Si; face: (001)-2×1; cover of the other sites: H; at neighbouring atoms of two dimers in one row (Si–Cl and Si–H))", "what_changes": "a guest atom", "here": "with one Ga atom in the nearest like top site that isn't bonded to the site"}, {"series": "recombinative desorption, as the reaction changes (crystal: Si; face: (001)-2×1; cover of the other sites: H; site: neighbouring atoms of two dimers in one row; a guest atom: with one Ga atom in the nearest like top site that isn't bonded to the site)", "what_changes": "the reaction", "here": "Cl* + H* → HCl(g), at neighbouring atoms of two dimers in one row (Si–Cl and Si–H)"}, {"series": "recombinative desorption, as the site changes (reaction: Cl* + H* → HCl(g); crystal: Si; face: (001)-2×1; cover of the other sites: H; a guest atom: with one Ga atom in the nearest like top site that isn't bonded to the site)", "what_changes": "the site", "here": "at neighbouring atoms of two dimers in one row (Si–Cl and Si–H)"}, {"series": "recombinative desorption, as the cover of the other sites changes (reaction: Cl* + H* → HCl(g); crystal: Si; face: (001)-2×1; a guest atom: with one Ga atom in the nearest like top site that isn't bonded to the site; at neighbouring atoms of two dimers in one row (Si–Cl and Si–H))", "what_changes": "the cover of the other sites", "here": "H"}], "method": {"slab": "The slab has 7 atomic layers, and was built at the bulk's r²SCAN+rVV10 lattice constants. Its lowest two layers are held, as is the underside's ending of H. The top's reconstruction and cover were chosen, and weren't tested against others. For this record DFT relaxed all but the 64 held atoms of the slab's 159 (GaSi₁₁₁H₄₆Cl), in a periodic cell of 15.37 by 15.37 Å at 90° (2.36 nm²) that is 25 Å high.", "dft": "Plane-wave PAW DFT in our DFT code, with a cutoff of 510 eV (around which the plane waves fade out), the single k-point (0.25, 0.25), Gaussian smearing of 0.02 eV and a dipole correction. Each gas is one molecule in a box, at the same cutoff. Structures were converged on r²SCAN+rVV10's own forces, to 0.03 eV/Å unless a doubt says otherwise, by our optimiser, in which a learned potential only chooses the next point. Each energy is then a single point with a search for lower electronic states, magnetic ones included. The values in HSE06-D3(BJ), rev-vdW-DF2 and RPBE are such single points on r²SCAN+rVV10's structures, and not those methods' own minima or saddles. RPBE has no dispersion term, so can put a state that dispersion binds, as it does a large adsorbed molecule, far too high.", "search": "Paths were searched with the potential PET-MAD (PET-MAD-S 1.6, learned from r²SCAN without spin), with D3(BJ) added. From 1 choice of reacting atoms it relaxed 283 poses with the bonds half made, tried to climb from 1 of them to saddles, and drove the bonds from 78 other starts, and found 3 paths, repeats included. One of the lowest paths was then tried in DFT. A path, or another reaction altogether, may exist.", "zero_point_terms": "They are harmonic, from the vibrations of 11 atoms at and around the reacting bonds, with all the others held. Each is for r²SCAN+rVV10's own states, and needn't suit a method whose value is between others."}, "known_errors": ["This sort of step missed our check against measurements. Against 6 measured barriers to the desorption of H₂ from Si, Ge and diamond, and of HCl and HBr from Ge, with zero-point terms added and the lowest of our mechanisms for each, r²SCAN+rVV10 was off by 0.33 eV on average (15% of their mean size), and too high in 4. On the same structures the error was 0.34 eV (15%) in HSE06-D3(BJ), 0.43 eV (19%) in rev-vdW-DF2, 0.49 eV (21%) in RPBE. Of 8 differences over 0.3 eV between those cases, r²SCAN+rVV10 had the right sign in 8, and was off by 0.63 eV (39%) on average. Most of the references rest on desorption peaks with an assumed prefactor, and are uncertain by about 15%. The largest misses, on diamond, are each for one mechanism. ", "In 94 random steps of this kind, a second search with two to four times the tries found a path more than 0.1 eV lower, or one with no barrier, in 6, where barriers averaged 1.0 eV. Six slower ones hadn't ended, and neither search can find a mechanism that wasn't among its routes.", "On our structures, mostly of non-metals, VASP's single points repeated 133 of r²SCAN+rVV10's barriers to 0.008 eV on average (1% of their mean size), and 159 reaction energies to 0.012 eV (1%). A finer k-mesh moved such values by under 0.01 eV on average (under 1%), and by 0.17 eV at most.", "Energies are electronic ones, extrapolated to no smearing, with no zero-point, thermal or entropy terms and no spin–orbit coupling. They hold for this slab and coverage, and the slab's size wasn't varied for this case."], "reacting_bonds": {"where_the_product's_search_began": "the two groups join and leave", "bonds_to_form": ["Cl159–H158"], "bonds_to_break": ["Si15–H158"], "bonds_free_to_break_or_stay": ["Si11–Cl159"]}, "outcome": "No path for this step was found, so the barrier is unknown. One search ended thus: “It reacted in another way first.” The product is the lowest that a separate search with the potential found, relaxed by DFT.", "values": [{"quantity": "barrier", "definition": "No path was found.", "eV": null}, {"quantity": "reaction energy", "definition": "The energy of the products apart less that of the surface before the step. It's negative where the step releases energy. The surface after is the lowest of 2 relaxed forms.", "eV": {"r²SCAN+rVV10": 3.16, "HSE06-D3(BJ)": 3.15, "rev-vdW-DF2": 3.09, "RPBE": 2.75}, "agreement": "The slab's 3 methods with dispersion agree on the sign, and span 0.07 eV, or 2% of r²SCAN+rVV10's value. RPBE, without dispersion, has the same sign as r²SCAN+rVV10.", "zero_point_term_to_add_eV": {"r²SCAN+rVV10": -0.08}}], "states": {"about": "All of these are r²SCAN+rVV10's, unless a key names another method. An atom's number is its place in the cell, and a bonded neighbour is any atom within about 1.3 times the sum of the covalent radii, which at a saddle can be a mere contact. Energies count from the surface before the step, with any arriving gas far away. Stiff vibrations are the harmonic ones above 1300 cm⁻¹, of the atoms around the reacting bonds alone. Bader's charges are left out where their basins were doubtful, and on a slab with covalent bonds between like atoms, where their signs can mislead. Löwdin's are on another scale, and are too positive by the electrons that their orbitals miss, as their mean shows. Atoms' moments are Hirshfeld's. A slab's gap and edges are those of the whole thin slab at its k-points, surface states and underside included, so they aren't the material's own. Those points omit Γ, so they can overstate even the slab's gap, and serve only to compare states. Where a molecule has no bound empty level, its LUMO is a state of its box. The dipole is the whole cell's, and is positive where its positive end is on top.", "in_order": [{"state": "the surface before the step", "is": "a minimum", "energy_eV": 0.0, "lengths_Å": {"Cl159–H158": 3.82, "Si15–H158": 1.49, "Si11–Cl159": 2.09}, "stiff_vibrations_per_cm": [2159, 2162, 2167], "bonded_neighbours_Å": {"Si11": "Cl159 2.09, Si23 2.33, Si27 2.34, Si12 2.41", "Si15": "H158 1.49, Si27 2.34, Si31 2.34, Si16 2.41", "H158": "Si15 1.49", "Cl159": "Si11 2.09"}, "loewdin_charges_e": {"Si11": 0.38, "Si15": 0.15, "H158": -0.04, "Cl159": -0.25, "mean of all atoms": 0.04}, "gap_eV": {"r²SCAN+rVV10": 1.76, "HSE06-D3(BJ)": 2.22}, "band_edges_from_the_vacuum_eV": {"r²SCAN+rVV10": {"highest_filled": -5.38, "lowest_empty": -3.62}, "HSE06-D3(BJ)": {"highest_filled": -5.62, "lowest_empty": -3.4}}, "dipole_e_Å": 0.13}, {"state": "the surface after the step", "is": "a minimum", "stiff_vibrations_per_cm": [2156, 2160], "bonded_neighbours_Å": {"Si11": "Si23 2.32, Si27 2.33, Si12 2.40", "Si15": "Si27 2.33, Si31 2.33, Si16 2.40"}, "loewdin_charges_e": {"Si11": 0.03, "Si15": 0.02, "mean of all atoms": 0.04}, "moments_muB": {"cell": 0.0, "Si15": 0.57, "Si11": -0.55}, "gap_eV": {"r²SCAN+rVV10": 1.18, "HSE06-D3(BJ)": 1.49}, "band_edges_from_the_vacuum_eV": {"r²SCAN+rVV10": {"highest_filled": -5.03, "lowest_empty": -3.85}, "HSE06-D3(BJ)": {"highest_filled": -5.18, "lowest_empty": -3.69}}, "dipole_e_Å": 0.26}, {"state": "the leaving gas", "is": "a molecule of HCl", "lengths_Å": {"Cl159–H158": 1.28}, "stiff_vibrations_per_cm": [2975], "bonded_neighbours_Å": {"H158": "Cl159 1.28", "Cl159": "H158 1.28"}, "loewdin_charges_e": {"H158": 0.28, "Cl159": -0.19, "mean of all atoms": 0.05}, "homo_lumo_gap_eV": {"r²SCAN+rVV10": 7.77, "HSE06-D3(BJ)": 8.29}}]}, "structures": {"about": "Positions in Å of the reacting groups and the atoms that hold them, with the vacuum along +z. The slab is periodic in its plane, so two bonded atoms may be printed a cell apart. The minima and saddles are r²SCAN+rVV10's.", "the surface before the step": "Si11 8.42 7.73 14.95; Si12 10.83 7.69 14.99; Si15 8.41 11.53 14.99; Si16 10.82 11.53 14.99; Si23 7.74 5.84 13.78; Si27 7.79 9.64 13.75; Si31 7.80 13.43 13.76; H158 7.87 11.53 16.38; Cl159 7.67 7.75 16.90", "the surface after the step": "Si11 8.44 7.73 14.94; Si12 10.84 7.69 14.99; Si15 8.43 11.55 14.92; Si16 10.83 11.54 14.98; Si23 7.73 5.84 13.79; Si27 7.77 9.63 13.78; Si31 7.79 13.45 13.75"}, "run_times": ["relaxations with the learned potential PET-MAD and D3(BJ) (159 atoms): 40 s on 8 vCPUs (AMD EPYC).", "search for the step's paths with the learned potential PET-MAD and D3(BJ), 2 runs (159 atoms): 4,177 to 12,081 s each on 16 vCPUs (AMD EPYC, Intel Xeon).", "r²SCAN+rVV10 relaxation in our DFT code, with the learned potential PET-MAD choosing the steps, 3 runs (157 to 159 atoms): 78 to 395 s each on 16 vCPUs (AMD EPYC, Intel Xeon).", "r²SCAN+rVV10 single point in our DFT code, with a search for lower electronic states, 4 runs (157 to 159 atoms): 165 to 527 s each on 16 vCPUs (AMD EPYC).", "r²SCAN+rVV10 search for saddles and their ends in our DFT code, with the learned potential PET-MAD choosing the steps, 2 runs (159 atoms): 11,134 to 22,946 s each on 16 vCPUs (AMD EPYC).", "search for the lowest product with the learned potential PET-MAD and D3(BJ) (159 atoms): 141 s on 16 vCPUs (Intel Xeon).", "r²SCAN+rVV10 relaxation of a molecule in our DFT code, with the learned potential PET-MAD choosing the steps (2 atoms): 13 s on 8 vCPUs (AMD EPYC).", "r²SCAN+rVV10 single point of a molecule in our DFT code, with a search for lower electronic states (2 atoms): 13 s on 8 vCPUs (AMD EPYC).", "rev-vdW-DF2 single point of a molecule in our DFT code, with a search for lower electronic states (2 atoms): 23 s on 8 vCPUs (Intel Xeon).", "RPBE single point of a molecule in our DFT code, with a search for lower electronic states (2 atoms): 15 s on 8 vCPUs (Intel Xeon).", "HSE06-D3(BJ) single point of a molecule in our DFT code, with a search for lower electronic states (2 atoms): 24 s on 8 vCPUs (Intel Xeon).", "rev-vdW-DF2 single point in our DFT code, with a search for lower electronic states, 2 runs (157 to 159 atoms): 80 to 245 s each on 16 vCPUs (AMD EPYC, Intel Xeon).", "RPBE single point in our DFT code, with a search for lower electronic states, 2 runs (157 to 159 atoms): 43 to 145 s each on 16 vCPUs (AMD EPYC).", "HSE06-D3(BJ) single point in our DFT code, with a search for lower electronic states, 2 runs (157 to 159 atoms): 19 s each on one H200.", "r²SCAN+rVV10 force constants by finite differences in our DFT code, 2 runs (157 to 159 atoms): 758 to 2,086 s each on 16 vCPUs (AMD EPYC).", "r²SCAN+rVV10 force constants by finite differences in our DFT code (2 atoms): 26 s on 8 vCPUs (AMD EPYC)."]}